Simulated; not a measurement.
{"formula": "YTiSi3", "space_group": "P6_3/mmc", "property": "optical response and colour of a metal", "method": {"name": "r²SCAN", "program": "dft", "known_error": "In our tests on 21 metals, its reflectance near 633 nm missed the measured one by 4 percentage points in the median, but by 19 to 28 in copper, TiN and AuAl₂, and in an earlier test by 38 in VN."}, "notes": ["The spectrum is that of independent particles, without local fields or spin–orbit coupling. The free electrons' damping isn't calculated, but taken as 0.1 eV. The transitions between bands are smeared by 0.1 eV, and their lifetimes, which would smooth peaks and dips, are left out.", "A reflectance is a flat surface's at normal incidence, and the colour is that of its mirror reflection in daylight. They and ε are means over polarisations. The film is free-standing and has that mean ε, and the sunlight is AM1.5G. The sphere is far smaller than the wavelength, and a value for a range is a mean over photon energy. The dip is the lowest clear local minimum from 390 to 750 nm, and its place is only rough.", "The lowest plasmon is taken as the first energy at which ε₁ rises through zero with an ε₂ under 2, or under 5 if that zero is sharp. The strongest peak of energy loss can lie far higher. Over 8 eV ε₁ often grazes zero, so the plasmon can be many eV wide, and another zero could have counted. Its energy hasn't been tested against measurement."], "values": {"unscreened_plasma_energy_of_free_electrons_eV": 3.21, "least_unscreened_plasma_energy_over_polarisations_eV": 3.14, "polarisation_of_plasmon_and_onset": "none, as they are those of the mean ε", "lowest_plasmon_eV": 16.52, "interband_onset_eV": null, "reflectance_percent": {"450 nm": 47, "550 nm": 48, "633 nm": 47, "650 nm": 47}, "permittivity_at_633_nm": {"ε1": 7.2, "ε2": 18}, "dip_in_reflectance": {"wavelength_nm": 500, "reflectance_percent": 47}, "interband_ε2": {"0.5 eV": 38, "0.75 eV": 25, "1 eV": 29, "1.25 eV": 34, "1.5 eV": 22, "2 eV": 18, "3 eV": 18, "5 eV": 11}, "colour_CIELAB": {"L*": 75, "a*": 0, "b*": 0, "C*": 1}, "sunlight_absorbed_by_an_opaque_piece_percent": 48, "daylight_through_a_10_nm_film_percent": 24, "width_of_hyperbolic_range_eV": 0.0, "absorption_of_a_small_sphere_in_water_um2_per_um3": {"400 to 700 nm": 11, "700 to 1350 nm": 4.8}, "mean_interband_ε2_from_800_to_2500_nm": 29}, "structure": {"cell": {"a": 6.032, "c": 5.733}, "sites": [["Y", "2c", "1/3", "2/3", 0.25], ["Ti", "2a", 0, 0, 0], ["Si", "6h", 0.7981, 0.5962, 0.25]], "relaxed_in": "r²SCAN", "starting_structure": "a calculated one from the Alexandria database"}, "ground_state": {"method": "r²SCAN", "program": "dft", "energy_above_hull_meV_per_atom": 73, "magnetic_order": "none"}, "notes_on_the_results": {"notes": ["The free electrons' plasma energy is 3.21 eV (3.1 across c and 3.4 along c). The mean ε₁ first rises through zero at 0.59 eV, but with an ε₂ of 36 that is too damped to count as a plasmon. The lowest zero that is sharp, or has little loss, is the plasmon at 16.52 eV.", "Up to 8 eV, the mean ε₂ of the transitions between bands has local peaks of 37 at 0.5 eV and 37 at 1.2 eV. It is already over 1 at 0.3 eV, the lowest energy that is looked at, so no onset is given. A clear window, in which it stays under 1 just above the plasmon, is looked for only where the plasmon lies under 5 eV.", "At 633 nm, depending on the polarisation, it reflects 45% across c and 51% along c, a contrast of 6 points.", "The absorption of a small sphere of it in water has no strong, clear peak between 0.5 and 5 eV, but rises to 49 μm² per μm³ by 5 eV. The sphere's plasmon needs ε₁ near −3.5 and a small ε₂.", "From 0.41 eV to 0.79 eV, ε₁ is negative for one polarisation and positive for another, and that is the widest of several such stretches. But to count as hyperbolic it has to be larger in size than ε₂ in both, and no such range is 0.05 eV wide. Within that stretch it comes nearest at 0.68 eV, where ε is 14 + 32i across c and −10 + 23i along c."]}, "run_times": {"this_property": ["r²SCAN single point with independent-particle optics (10 atoms, 392 k-points, 110 bands, k·p interpolation between the k-points): 41 s on 4 vCPUs (AMD EPYC)."]}}